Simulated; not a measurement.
{"formula": "Mg2FeRh3", "space_group": "P4/mmm", "property": "optical response and colour of a metal", "method": {"name": "r²SCAN", "program": "dft", "known_error": "In our tests on 21 metals, its reflectance near 633 nm missed the measured one by 4 percentage points in the median, but by 19 to 28 in copper, TiN and AuAl₂, and in an earlier test by 38 in VN."}, "notes": ["The spectrum is that of independent particles, without local fields or spin–orbit coupling. The free electrons' damping isn't calculated, but taken as 0.1 eV. The transitions between bands are smeared by 0.1 eV, and their lifetimes, which would smooth peaks and dips, are left out.", "A reflectance is a flat surface's at normal incidence, and the colour is that of its mirror reflection in daylight. They and ε are means over polarisations. The film is free-standing and has that mean ε, and the sunlight is AM1.5G. The sphere is far smaller than the wavelength, and a value for a range is a mean over photon energy.", "These are the figures of the magnetic order that is given, and can change much with that order. The plasma energy and colour can be far off if the moments are false.", "The lowest plasmon is taken as the first energy at which ε₁ rises through zero with an ε₂ under 2, or under 5 if that zero is sharp. The strongest peak of energy loss can lie far higher. Over 8 eV ε₁ often grazes zero, so the plasmon can be many eV wide, and another zero could have counted. Its energy hasn't been tested against measurement.", "The remaining notes are on the crystal's structure and ground state.", "r²SCAN puts the magnetic metals Cr, Fe and Co too low in energy beside many of their compounds, so one that has been made can seem unstable, most of all where that element is among its competing phases.", "r²SCAN can give a metal moments that are too large, or that the real one lacks, and can choose the wrong order."], "structure": {"cell": {"a": 3.056, "c": 9.166}, "sites": [["Mg", "2g", 0, 0, 0.3322], ["Fe", "1a", 0, 0, 0], ["Rh", "1d", 0.5, 0.5, 0.5], ["Rh", "2h", 0.5, 0.5, 0.1548]], "relaxed_in": "r²SCAN", "starting_structure": "a calculated one from the Alexandria database"}, "values": {"unscreened_plasma_energy_of_free_electrons_eV": 5.15, "least_unscreened_plasma_energy_over_polarisations_eV": 2.88, "polarisation_of_plasmon_and_onset": "across c", "lowest_plasmon_eV": 15.38, "interband_onset_eV": null, "reflectance_percent": {"450 nm": 57, "550 nm": 56, "633 nm": 57, "650 nm": 58}, "permittivity_at_633_nm": {"ε1": -3.5, "ε2": 21}, "interband_ε2": {"0.5 eV": 38, "0.75 eV": 36, "1 eV": 33, "1.25 eV": 27, "1.5 eV": 28, "2 eV": 20, "3 eV": 14, "5 eV": 5.1}, "plasmonic_quality_−ε1/ε2_at_633_nm": 0.17, "colour_CIELAB": {"L*": 80, "a*": 0, "b*": 0, "C*": 1}, "sunlight_absorbed_by_an_opaque_piece_percent": 38, "daylight_through_a_10_nm_film_percent": 22, "width_of_hyperbolic_range_eV": 0.0, "absorption_of_a_small_sphere_in_water_um2_per_um3": {"400 to 700 nm": 15, "700 to 1350 nm": 5.2}, "mean_interband_ε2_from_800_to_2500_nm": 32}, "ground_state": {"method": "r²SCAN", "program": "dft", "energy_above_hull_meV_per_atom": 1, "magnetic_order": "antiferromagnetic"}, "notes_on_the_results": {"notes": ["The free electrons' plasma energy is 5.15 eV (6.0 across c and 2.9 along c). The plasmon is given for light polarised across c, where the crystal conducts best. That polarisation's ε₁ first rises through zero at 1.30 eV, but with an ε₂ of 24 that is too damped to count as a plasmon. The lowest zero that is sharp, or has little loss, is the plasmon at 15.38 eV. By axis, the lowest plasmons are: none under 8 eV (a zero at 1.30 eV is too damped) across c and 7.60 eV (a zero at 0.31 eV is too damped) along c.", "For light polarised across c, the ε₂ of the transitions between bands is already over 1 at 0.3 eV, the lowest energy that is looked at, so no onset is given. A clear window, in which it stays under 1 just above the plasmon, is looked for only where the plasmon lies under 5 eV.", "At 633 nm, depending on the polarisation, it reflects 56% across c and 60% along c, a contrast of 4 points.", "The absorption of a small sphere of it in water has no strong, clear peak between 0.5 and 5 eV, but rises to 98 μm² per μm³ by 5 eV. The sphere's plasmon needs ε₁ near −3.5 and a small ε₂.", "From 0.32 eV to 0.93 eV, ε₁ is negative for one polarisation and positive for another, and that is the widest of several such stretches. But to count as hyperbolic it has to be larger in size than ε₂ in both, and no such range is 0.05 eV wide. Within that stretch it comes nearest at 0.53 eV, where ε is −104 + 44i across c and 36 + 75i along c."]}, "run_times": {"this_property": ["r²SCAN single point with independent-particle optics (12 atoms, 512 k-points, 128-point k-mesh for the optics, 182 bands, k·p interpolation between the k-points, spin-polarised): 49 s on 16 vCPUs (AMD EPYC)."]}}